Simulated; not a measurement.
{"formula": "BaMg4In2", "space_group": "R-3m", "property": "optical response and colour of a metal", "method": {"name": "r²SCAN", "program": "dft", "known_error": "In our tests on 21 metals, its reflectance near 633 nm missed the measured one by 4 percentage points in the median, but by 19 to 28 in copper, TiN and AuAl₂, and in an earlier test by 38 in VN."}, "notes": ["The spectrum is that of independent particles, without local fields or spin–orbit coupling. The free electrons' damping isn't calculated, but taken as 0.1 eV. The transitions between bands are smeared by 0.1 eV, and their lifetimes, which would smooth peaks and dips, are left out.", "A reflectance is a flat surface's at normal incidence, and the colour is that of its mirror reflection in daylight. They and ε are means over polarisations. The film is free-standing and has that mean ε, and the sunlight is AM1.5G. The sphere is far smaller than the wavelength, and a value for a range is a mean over photon energy. The dip is the lowest clear local minimum from 390 to 750 nm, and its place is only rough.", "The lowest plasmon is taken as the first energy at which ε₁ rises through zero with an ε₂ under 2, or under 5 if that zero is sharp. The strongest peak of energy loss can lie far higher. Over 8 eV ε₁ often grazes zero, so the plasmon can be many eV wide, and another zero could have counted. Its energy hasn't been tested against measurement."], "structure": {"cell": {"a": 4.95, "c": 27.879}, "sites": [["Ba", "3a", 0, 0, 0], ["Mg", "6c", 0, 0, 0.1411], ["Mg", "6c", 0, 0, 0.436], ["In", "6c", 0, 0, 0.2497]], "relaxed_in": "r²SCAN", "starting_structure": "a calculated one from the Alexandria database"}, "values": {"unscreened_plasma_energy_of_free_electrons_eV": 3.6, "least_unscreened_plasma_energy_over_polarisations_eV": 2.79, "polarisation_of_plasmon_and_onset": "across c", "lowest_plasmon_eV": 10.12, "interband_onset_eV": null, "reflectance_percent": {"450 nm": 64, "550 nm": 64, "633 nm": 62, "650 nm": 62}, "permittivity_at_633_nm": {"ε1": -3.0, "ε2": 29}, "dip_in_reflectance": {"wavelength_nm": 420, "reflectance_percent": 62}, "interband_ε2": {"0.5 eV": 29, "0.75 eV": 26, "1 eV": 22, "1.25 eV": 21, "1.5 eV": 35, "2 eV": 28, "3 eV": 15, "5 eV": 1.9}, "plasmonic_quality_−ε1/ε2_at_633_nm": 0.11, "colour_CIELAB": {"L*": 84, "a*": 0, "b*": 0, "C*": 1}, "sunlight_absorbed_by_an_opaque_piece_percent": 40, "daylight_through_a_10_nm_film_percent": 19, "width_of_hyperbolic_range_eV": 0.0, "absorption_of_a_small_sphere_in_water_um2_per_um3": {"400 to 700 nm": 13, "700 to 1350 nm": 4.0}, "mean_interband_ε2_from_800_to_2500_nm": 26}, "ground_state": {"method": "r²SCAN", "program": "dft", "energy_above_hull_meV_per_atom": 18, "magnetic_order": "none"}, "notes_on_the_results": {"notes": ["The free electrons' plasma energy is 3.60 eV (3.9 across c and 2.8 along c). The plasmon is given for light polarised across c, where the crystal conducts best. That polarisation's ε₁ first rises through zero at 1.01 eV, but with an ε₂ of 25 that is too damped to count as a plasmon. The lowest zero that is sharp, or has little loss, is the plasmon at 10.12 eV.", "Up to 8 eV, the mean ε₂ of the transitions between bands has a local peak of 35 at 1.5 eV. For light polarised across c, the ε₂ of the transitions between bands is already over 1 at 0.3 eV, the lowest energy that is looked at, so no onset is given. A clear window, in which it stays under 1 just above the plasmon, is looked for only where the plasmon lies under 5 eV.", "At 633 nm, by axis, ε is −9.7 + 29i across c and 10 + 28i along c. Depending on the polarisation, it reflects 66% across c and 55% along c, a contrast of 11 points.", "The absorption of a small sphere of it in water has no strong, clear peak between 0.5 and 5 eV, but rises to 242 μm² per μm³ by 5 eV. The sphere's plasmon needs ε₁ near −3.5 and a small ε₂.", "From 1.54 eV to 2.64 eV, ε₁ is negative for one polarisation and positive for another, and that is the widest of several such stretches. But to count as hyperbolic it has to be larger in size than ε₂ in both, and no such range is 0.05 eV wide. Within that stretch it comes nearest at 2.44 eV, where ε is −14 + 16i across c and 9.1 + 22i along c."]}, "run_times": {"this_property": ["r²SCAN single point with independent-particle optics (7 atoms, 392 k-points, 99 bands, k·p interpolation between the k-points): 75 s on 4 vCPUs (AMD EPYC)."]}}